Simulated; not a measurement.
{"formula": "Ca3NiPd6Pt2", "space_group": "R-3m", "property": "magnetic ground state among collinear orders", "method": {"name": "r²SCAN", "program": "dft", "known_error": "On metals of V to Ni other than oxides and halides in our tests, it told rightly whether a magnet has a net moment or is an antiferromagnet in 82 of 96, made strong magnets' net moments 14% too large on average, and gave moments to 13 of 22 that have no magnetic order. Its competing phases and elements may have used any of our builds. Put on one zero, their energies agreed within 0.13 meV per atom in nine of ten, but about one magnetic run in fifty ended in another state."}, "notes": ["The moments are spins alone, and a site's is that within a sphere whose radius is about 0.4 of its atom's shortest bond.", "The values with spin–orbit coupling rest on a further run, with no atom moved and the spins started along c. All the others leave it out.", "Plain r²SCAN's moments in the antiferromagnetic metals that we tested were about right where the measured ones are large, but 1 to 2 μB too high where those are about 2 μB or less. Plain r²SCAN also gives moments, small or large, to many metals that have no magnetic order."], "caution": "Some of these results are doubtful; see the notes after them.", "values": {"magnetic_order": "antiferromagnetic", "kind_of_order_is_decided_in_this_method": true, "net_moment_μB_per_formula_unit": 0.0, "site_moments_μB": {"Ni": [0.85, -0.85], "Pd": [0.09, -0.09]}, "with_spin_orbit": {"sizes_of_spin_moments_μB": {"Ni": 0.85}}, "without_it_on_the_same_k_points": {"sizes_of_spin_moments_μB": {"Ni": 0.85}}, "list_of_orders": [{"order": "the ground state's order (spins opposed in none of the Ni–Ni pairs at 5.36 Å and all at 9.15 Å)", "energy_meV_per_magnetic_atom": -12.0}, {"order": "spins opposed in 2/3 of the Ni–Ni pairs at 5.36 Å and 1/3 at 9.15 Å", "energy_meV_per_magnetic_atom": -5.3}, {"order": "parallel spins", "energy_meV_per_magnetic_atom": 0}, {"order": "spins opposed in 2/3 of the Ni–Ni pairs at 5.36 Å and 2/3 at 9.15 Å", "energy_meV_per_magnetic_atom": 6.4}]}, "structure": {"cell": {"a": 5.364, "c": 25.816}, "sites": [["Ca", "3a", 0, 0, 0], ["Ca", "6c", 0, 0, 0.1405], ["Ni", "3b", 0, 0, 0.5], ["Pd", "18h", 0.1666, 0.8334, 0.2461], ["Pt", "6c", 0, 0, 0.3325]], "relaxed_in": "r²SCAN", "starting_structure": "a calculated one from the Open Quantum Materials Database"}, "ground_state": {"method": "r²SCAN", "program": "dft", "energy_above_hull_meV_per_atom": 108}, "notes_on_the_results": {"notes": ["By their coarse meshes of k-points, the list's energies can be several meV off.", "Spins are parallel out to 5.36 Å, and opposed in all of the Ni–Ni pairs at 9.15 Å and in none at 9.29 Å. The spins form alternating (001) layers, 8.6 Å apart.", "This is the lowest state found from five collinear starts. The list's distances and energies, per Ni, are from rougher runs with fewer k-points, on the structure relaxed from parallel spins. With the full k-points, and relaxed only where that promised a gain, this state lies 12.2 meV per Ni below parallel spins. Relaxing this order promised next to no gain, so its structure is the one to which the parallel start relaxed. The list leaves out the state without moments, which lies at +71."]}}